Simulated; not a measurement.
{"formula": "C9H9BrCuN5", "space_group": "P-1", "property": "point defect", "of": {"defect": "H vacancy", "site": ["H", "2i", 0.1288, 0.2587, 0.701]}, "method": {"name": "r²SCAN+rVV10 supercell at one k-point, searched from several starting structures in PBEsol, corrected for its size, and set against HSE06's band edges", "program": "VASP 6.6.1, with our DFT code for the band edges and the permittivity, and pydefect 0.10.1 for the correction"}, "notes": ["Only the nearest neighbours are listed, so longer bonds may be left out.", "The remaining notes are on the crystal's structure and ground state.", "r²SCAN binds monovalent Cu in halides too weakly against divalent Cu and the metal, by 0.3 to 0.5 eV for each Cu atom in our tests against measurement. So it makes the real CuCl, CuBr and CuI unstable, and halides with less Cu too stable.", "r²SCAN+rVV10 puts Cu's and Ag's filled d levels too high, so such a compound's gap is typically 0.6 to 1.1 eV too narrow, and can close."], "caution": "Some of these results are doubtful; see the notes after them.", "structure": {"cell": {"a": 7.378, "b": 7.63, "c": 9.673, "alpha": 82.15, "beta": 76.39, "gamma": 85.82}, "sites": [["Cu", "2i", 0.1655, 0.3309, 0.3854], ["C", "2i", 0.079, 0.1447, 0.6661], ["C", "2i", 0.171, 0.8127, 0.928], ["C", "2i", 0.1919, 0.1122, 0.5205], ["C", "2i", 0.1982, 0.5874, 0.1309], ["C", "2i", 0.2798, 0.7183, 0.0241], ["C", "2i", 0.3648, 0.1825, 0.4604], ["C", "2i", 0.4447, 0.327, 0.8834], ["C", "2i", 0.4634, 0.7601, 0.016], ["C", "2i", 0.4626, 0.548, 0.2218], ["N", "2i", 0.0123, 0.2109, 0.0601], ["N", "2i", 0.0644, 0.0949, 0.1576], ["N", "2i", 0.0856, 0.9939, 0.7758], ["N", "2i", 0.2357, 0.942, 0.8246], ["N", "2i", 0.287, 0.5049, 0.2287], ["H", "2i", 0.0687, 0.8313, 0.333], ["H", "2i", 0.0576, 0.5475, 0.1395], ["H", "2i", 0.1288, 0.2587, 0.701], ["H", "2i", 0.1529, 0, 0.4776], ["H", "2i", 0.3014, 0.2995, 0.8881], ["H", "2i", 0.4264, 0.2665, 0.5176], ["H", "2i", 0.4595, 0.1267, 0.3717], ["H", "2i", 0.4696, 0.5217, 0.6976], ["H", "2i", 0.4676, 0.1413, 0.0677], ["Br", "2i", 0.1611, 0.6174, 0.5912]], "relaxed_in": "r²SCAN+rVV10", "starting_structure": "a measured one from the Crystallography Open Database"}, "values": {"stable_charges": null, "transition_levels": null, "formation_energy_with_fermi_level_at_valence_band_top_eV": null, "formation_energy_with_fermi_level_in_mid_gap_eV": null}, "ground_state": {"method": "r²SCAN+rVV10", "program": "our DFT code", "energy_above_hull_meV_per_atom": 279, "magnetic_order": "none"}, "notes_on_the_results": {"notes": ["Charges from +3 to −1 were calculated, in a supercell of 100 atoms whose images lie 10.2 Å apart. There, at one mean-value k-point, away from Γ, VASP relaxed twelve defect structures with PBEsol, and then, with r²SCAN+rVV10, the best at each charge that the defect held. A relaxation stops, often at its first step in the second functional, once it is predicted to gain under 4 meV more in the first or 8 meV in the second, and that gain is counted. One that runs out of steps may have up to 50 meV left. The size correction (after Kumagai and Oba) uses a static permittivity of 3.4 to 4.4 by axis. Of three sites it is on the one that is lowest at a charge of +1, by 1.25 and 1.79 eV in PBEsol. Its other charges were started only there, and on another site its levels may differ. Of the nine sites that H has, only three were calculated.", "The band edges are HSE06's, by our DFT code, 3.6 eV apart. Aligned by the mean electrostatic potential, HSE06's valence-band top lies 0.69 eV below r²SCAN+rVV10's, and its conduction-band bottom 0.40 eV above r²SCAN+rVV10's, whose gap is 2.51 eV with the supercell's settings. Unless it is said below, a deep level stays put while those edges move, so its depth changes by that edge's shift.", "The defect's levels aren't settled, since at a charge of +3 and +2 the whole cell rearranged. Started from the same rearrangement, the perfect supercell gains nothing that matters in PBEsol, so the rearrangement is the defect's own, and reaches too far for this cell.", "The study goes on without counting those runs of the defect, so none of the numbers below is settled. That leaves no calculated state at a charge of +3 and +2, though one there may be stable. It may lie far lower, so any formation energy below may be far too high, and any charge beyond those that were calculated is a guess. As the Fermi level rises through the gap, the defect's charge goes from +1 to 0, then −1. (+1/0) lies 0.76 eV above the valence-band top and 2.83 eV below the conduction-band bottom. (0/−1) lies 2.93 eV above the valence-band top and 0.66 eV below the conduction-band bottom.", "At a charge of +1, one H atom nearby moves 1.5 Å away from the site, and then has 1 C at 1.08 Å, while 3 other H atoms move 0.8 Å. At a charge of 0, with one unpaired electron and 37% of the atoms' spin on one C, its nearest C (at first 1.09 Å away) moves about 0.55 Å outwards. At a charge of −1, its nearest C (at first 1.09 Å away) moves about 0.55 Å outwards.", "Formation energy, not settled: 1.49 eV with the Fermi level in mid-gap (0.72 eV at the valence-band top and 0.83 eV at the conduction-band bottom), with a chemical potential, counted from the element at 0 K, of −0.44 eV for H, in equilibrium with elemental C, solid NH₃ from the Materials Project and solid C₃H₆N₆. By these energies the crystal can't form from Br₂, H₂ and N₂ at 1000 K and 1 bar (−1.08 eV for Br, −0.71 eV for H and −1.03 eV for N), so, of the growths that its competing phases allow, the one that needs the least of those gases is taken, whether or not it is the best. These energies put the crystal 279 meV per atom above its competing phases of other formulas, so it is taken as level with them, which narrows the chemical potentials' range or fixes them.", "At a charge of +1 the defect can capture an electron from the conduction-band bottom, which frees 2.83 eV. Its luminescence isn't settled, since its levels aren't, so these numbers are only for information. The atoms then move, by 5.0 amu^½ Å in mass-weighted distance, and give 0.45 eV to phonons, so the emission peaks at 2.38 eV. Of that relaxation, 0.11 eV is the correction for the cell's size, mostly for the ions' polarisation beyond it. The motion and its forces are only those within the cell. By the forces that set off that motion, the phonons' mean energy is 74 meV, and so the Huang–Rhys factor is 6.1. That makes the band 0.43 eV wide at half its height in the cold, and 0.46 eV at 300 K. The two states' parabolas cross 3.1 eV up, which is the classical barrier to capture without light. Any error in HSE06's gap passes into these energies.", "At a charge of +3 and +2 at least one starting structure didn't settle, or rearranged the whole cell, and is left out.", "These further numbers aren't settled. States at a charge of +3 and +2 aren't counted, since the whole cell rearranged. If they are counted, then by r²SCAN+rVV10's own states, at +3, +2, +1, 0 and −1, the uncounted state at a charge of +3 misses being stable by 3.50 eV, and the uncounted state at a charge of +2 misses being stable by 0.52 eV. A carrier in a wide orbital is counted from its band edge there, and moves with it from r²SCAN to HSE06. The energy of so spread a hole depends on the cell. At its one k-point, the perfect crystal's highest filled level lies 0.02 eV below the valence-band top."], "on_the_method": {"known_error": "This sort of defect wasn't checked systematically, but donors' levels deeper than 0.1 eV were 0.4 eV from measured ones on average, and anion vacancies' 0.6 eV; formation energies were 0.5 eV off for Schottky and Frenkel pairs, nearly all in halides, and a like calculation of neutral oxygen vacancies was 0.8 eV off."}}, "run_times": {"this_property": ["Our DFT code, r²SCAN single point, 2 runs (50 atoms): 12 s (18 k-points) and 21 s (75 k-points) on 16 vCPUs.", "Our DFT code, r²SCAN single point with band energies, 2 runs (50 atoms, 18 k-points): 16 s (bands at 45 k-points) and 30 s (bands at 107 k-points) on 16 vCPUs (AMD EPYC).", "Our DFT code, HSE06 single point with band energies (50 atoms, 18 k-points, bands at 2 k-points): 2.8 min on 32 vCPUs (Intel Xeon).", "Our DFT code, r²SCAN single point with band energies (50 atoms, 40 k-points, bands at 4 k-points): 19 s on 16 vCPUs (Intel Xeon).", "Our DFT code, r²SCAN DFPT Γ-point phonons, permittivity and Born charges with their ground state (50 atoms, 32 k-points, further k-points of its own for the field's response): 2.0 min on 16 vCPUs (AMD EPYC).", "pydefect, finite-size charge corrections, 14 runs: 2 to 5 s each on 4 vCPUs, summing to 35 s.", "Its runs, timed or not, include those on the perfect crystal, and any on an element, but not those behind its hull of competing phases."]}}